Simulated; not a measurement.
{"formula": "Y5AlSn2", "space_group": "I4/mcm", "property": "relaxed structure and formation energy", "method": {"name": "r²SCAN", "program": "dft", "known_error": "On alloys and other crystals with few anions or none in our tests, it missed measured formation enthalpies by 0.05 eV per atom and volumes by 1.5% on average. Its competing phases and elements may have used any of our builds. Put on one zero, their energies agreed within 0.13 meV per atom in nine of ten, but about one magnetic run in fifty ended in another state."}, "notes": ["The values with spin–orbit coupling rest on a further run, with no atom moved and the spins started along c. All the others leave it out.", "The hull is built from a list of measured and predicted phases of these elements, in the same method. Most of those were relaxed by a learned potential and then loosely by DFT, which in a few left the potential's cell as it was.", "In our tests the cohesive energies of 22 transition metals missed by 0.4 eV per atom on average, and a compound carries its elements' errors in proportion.", "The states at the Fermi level are averaged over about 0.1 eV.", "A label such as Y1 counts that element's sites, in the structure's order.", "The formation energy is relative to hcp Y (ferromagnetic in r²SCAN, unlike the real metal; the moments lower that metal by about 40 meV per Y atom), fcc Al and grey Sn.", "Our list of phases has no other structure of this formula, so none was compared.", "r²SCAN puts grey tin, the reference for Sn, about 0.1 eV per atom too far below white tin, the metal (against the real difference in Mehl et al., arXiv:2010.07168). So a metal's formation energy can be about 0.1 eV too high for each Sn atom, as our fit to measured intermetallics also finds, with a wide scatter. That changes its energy above the hull only where elemental Sn is a competing phase."], "caution": "Some of these results are doubtful; see the notes after them.", "values": {"formation_energy_eV_per_atom": -0.606, "energy_above_hull_meV_per_atom": 97, "cohesive_energy_eV_per_atom": 4.45, "band_gap_eV": 0.0, "states_at_fermi_level_per_eV_per_atom": 0.63, "unenhanced_sommerfeld_coefficient_mJ_per_K2_per_mol_of_atoms": 1.48, "density_g_per_cm3": 5.17, "volume_Å3_per_atom": 28.49, "magnetic_order": "ferromagnetic", "kind_of_order_is_decided_in_this_method": false, "net_moment_μB_per_formula_unit": 0.19, "formation_energy_with_spin_orbit_eV_per_atom": -0.608, "band_gap_with_spin_orbit_eV": 0.0, "states_at_fermi_level_with_spin_orbit_per_eV_per_atom": 0.62, "dimensions_of_bonding": 3, "is_polar": false, "nearest_neighbours_Å": {"Y–Sn": 3.08, "Y–Al": 3.33}, "neighbours": {"Y1": "4 Sn at 3.12 Å, 2 Al at 3.51 Å and 8 Y at 3.67 Å", "Y2": "3 Sn (1 at 3.08 and 2 at 3.21 Å), 2 Al at 3.33 Å and 6 Y at 3.47 to 3.87 Å", "Al": "10 Y (8 at 3.33 and 2 at 3.51 Å)", "Sn": "8 Y (2 at 3.08, 2 at 3.12 and 4 at 3.21 Å) and 1 Sn at 3.15 Å"}, "lowest_mixture_of_other_formulas": [{"formula": "Y5Sn3", "space_group": "P6_3/mcm", "share_of_atoms": 0.5, "formation_energy_eV_per_atom": -0.866, "structure_is_from": "the Materials Project"}, {"formula": "Y5Al2Sn", "space_group": "I4/mcm", "share_of_atoms": 0.5, "formation_energy_eV_per_atom": -0.541, "structure_is_from": "Alexandria"}], "energy_above_that_mixture_meV_per_atom": 97}, "structure": {"cell": {"a": 8.053, "c": 14.057}, "sites": [["Y", "4c", 0, 0, 0], ["Y", "16l", 0.1631, 0.6631, 0.1488], ["Al", "4a", 0, 0, 0.25], ["Sn", "8h", 0.3616, 0.8616, 0]], "relaxed_in": "r²SCAN", "before_relaxation": {"source": "a guess, made by putting other elements into a known structure and scaling its cell", "space_group": "I4/mcm", "cell": {"a": 7.892, "c": 14.313}, "sites": [["Y", "4c", 0, 0, 0], ["Y", "16l", 0.1663, 0.6663, 0.1389], ["Al", "4a", 0, 0, 0.25], ["Sn", "8h", 0.3685, 0.8685, 0]]}}, "notes_on_the_results": {"notes": ["DFT reaches this structure both by itself and after a learned potential has taken the relaxation's first steps. No distortion of lower symmetry was looked for, except any that an order of spins or orbitals brings, so the crystal may be unstable against one.", "The magnetic order is undecided, since a rougher run with opposed spins, which are slight within the atomic spheres, ended near or below parallel spins and wasn't followed up. DFT often gives a metal weak moments that the real one lacks, so this one's may not be real."]}, "run_times": {"relaxation_and_ground_state": ["The learned potential PET-MAD, first guess at the structure, which DFT may not use (16 atoms): 12 s on 4 vCPUs (AMD EPYC).", "r²SCAN single point, 8 runs (16 atoms): from 17 s (75 k-points, light settings) to 1.9 min (75 k-points, spin-polarised, light settings) on 4 vCPUs (Intel Xeon), summing to 8.1 min.", "r²SCAN single point, 4 runs (16 atoms, spin-polarised): from 50 s (200 k-points) to 96 s (75 k-points, light settings) on 16 vCPUs (Intel Xeon), summing to 5.2 min.", "r²SCAN relaxation, 2 runs (16 atoms, spin-polarised, 5 steps): 20 s (32 k-points) and 87 s (5×5×5 k-mesh) on 16 vCPUs (Intel Xeon).", "r²SCAN single point with band energies (16 atoms, 200 k-points, bands at 61 k-points, spin-polarised): 77 s on 16 vCPUs (Intel Xeon).", "r²SCAN single point with density of states (16 atoms, 75 k-points, 600-point k-mesh for the density of states, spin-polarised): 54 s on 16 vCPUs (Intel Xeon).", "r²SCAN+SOC single point with density of states (16 atoms, 75 k-points, 600-point k-mesh for the density of states): 2.5 min on 16 vCPUs (Intel Xeon).", "Together these used 3.7 vCPU-hours."]}}